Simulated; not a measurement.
{"formula": "LaAg2GaGe", "space_group": "P4/nmm", "property": "relaxed structure and formation energy", "method": {"name": "r²SCAN", "program": "dft", "known_error": "On alloys and other crystals with few anions or none in our tests, it missed measured formation enthalpies by 0.05 eV per atom and volumes by 1.5% on average. Its competing phases and elements may have used any of our builds. Put on one zero, their energies agreed within 0.13 meV per atom in nine of ten, but about one magnetic run in fifty ended in another state."}, "notes": ["A learned potential took the relaxation's first steps, and DFT finished it. No distortion of lower symmetry was looked for, except any that an order of spins or orbitals brings, so the crystal may be unstable against one.", "The hull is built from a list of measured and predicted phases of these elements, in the same method. Most of those were relaxed by a learned potential and then loosely by DFT, which in a few left the potential's cell as it was.", "In our tests the cohesive energies of 22 transition metals missed by 0.4 eV per atom on average, and a compound carries its elements' errors in proportion.", "The states at the Fermi level are averaged over about 0.1 eV.", "A label such as Ag1 counts that element's sites, in the structure's order.", "The formation energy is relative to double hcp La, fcc Ag, α-Ga and diamond Ge.", "Our list of phases has no other structure of this formula, so none was compared."], "values": {"formation_energy_eV_per_atom": -0.462, "energy_above_hull_meV_per_atom": 54, "cohesive_energy_eV_per_atom": 3.74, "band_gap_eV": 0.0, "states_at_fermi_level_per_eV_per_atom": 0.37, "unenhanced_sommerfeld_coefficient_mJ_per_K2_per_mol_of_atoms": 0.86, "density_g_per_cm3": 7.84, "volume_Å3_per_atom": 21.05, "magnetic_order": "none", "dimensions_of_bonding": 3, "is_polar": false, "nearest_neighbours_Å": {"Ag–Ge": 2.53, "Ag–Ga": 2.61, "La–Ge": 3.3}, "neighbours": {"La": "4 Ge at 3.30 Å, 8 Ag (4 at 3.39 and 4 at 3.46 Å) and 4 Ga at 3.56 Å", "Ag1": "4 Ge at 2.67 Å, 4 Ag at 3.09 Å and 4 La at 3.46 Å", "Ag2": "1 Ge at 2.53 Å, 4 Ga at 2.61 Å and 4 La at 3.39 Å", "Ga": "4 Ag at 2.61 Å, 4 Ga at 3.09 Å and 4 La at 3.56 Å [distorted cuboctahedron]", "Ge": "5 Ag (1 at 2.53 and 4 at 2.67 Å) and 4 La at 3.30 Å"}, "lowest_mixture_of_other_formulas": [{"formula": "LaGaGe", "space_group": "P3m1", "share_of_atoms": 0.6, "formation_energy_eV_per_atom": -0.86, "structure_is_from": "Alexandria"}, {"formula": "Ag", "share_of_atoms": 0.4}], "energy_above_that_mixture_meV_per_atom": 54}, "structure": {"origin_choice": 2, "cell": {"a": 4.376, "c": 10.996}, "sites": [["La", "2c", 0.25, 0.25, 0.2441], ["Ag", "2a", 0.75, 0.25, 0], ["Ag", "2c", 0.25, 0.25, 0.6301], ["Ga", "2b", 0.75, 0.25, 0.5], ["Ge", "2c", 0.25, 0.25, 0.8606]], "relaxed_in": "r²SCAN", "before_relaxation": {"source": "a guess, made by putting other elements into a known structure and scaling its cell", "space_group": "P4/nmm", "origin_choice": 2, "cell": {"a": 4.438, "c": 10.845}, "sites": [["La", "2c", 0.25, 0.25, 0.2442], ["Ag", "2a", 0.75, 0.25, 0], ["Ag", "2c", 0.25, 0.25, 0.6295], ["Ga", "2b", 0.75, 0.25, 0.5], ["Ge", "2c", 0.25, 0.25, 0.8627]]}}, "notes_on_the_results": {"notes": ["No lower state came from starting with parallel or opposed spins."]}, "run_times": {"relaxation_and_ground_state": ["The learned potential PET-MAD, first guess at the structure, which DFT may not use (10 atoms): 16 s on 4 vCPUs (AMD EPYC).", "r²SCAN single point, 9 runs: from 8 s (10 atoms, 144 k-points, light settings) to 33 s (20 atoms, 72 k-points, spin-polarised, light settings) on 4 vCPUs (AMD EPYC), summing to 2.5 min.", "r²SCAN single point, 2 runs (20 atoms, 72 k-points, spin-polarised, light settings): 16 to 18 s each on 16 vCPUs (AMD EPYC).", "r²SCAN relaxation, 2 runs (10 atoms, 5 steps): 9 s (196 k-points) and 13 s (384 k-points) on 16 vCPUs (AMD EPYC).", "r²SCAN single point with band energies (10 atoms, 256 k-points, bands at 121 k-points): 11 s on 16 vCPUs (AMD EPYC).", "Together these used 29 vCPU-minutes."]}}